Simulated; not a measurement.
{"formula": "Hf4InAlN2", "space_group": "P-6m2", "property": "plasma frequency and Fermi velocity", "method": {"name": "r²SCAN", "program": "The DFT code and BoltzTraP2 26.3.1", "known_error": "In our tests on 28 metals, its plasma frequencies missed the measured ones by 13% in the median and were mostly too high, most of all in the magnets Fe and FeSn, at 1.7 and 2.6 times the measured."}, "notes": ["BoltzTraP2 interpolated the bands from 770 irreducible k-points. The sums over the Fermi surface are at 300 K, without spin–orbit coupling. The plasma frequency is Drude's, unscreened. All electrons are taken to have one mean free path λ, which isn't calculated. Correlations that make electrons heavier are left out."], "structure": {"cell": {"a": 3.211, "c": 14.502}, "sites": [["Hf", "2g", 0, 0, 0.3436], ["Hf", "2h", "1/3", "2/3", 0.1695], ["In", "1a", 0, 0, 0], ["Al", "1d", "1/3", "2/3", 0.5], ["N", "2i", "2/3", "1/3", 0.2559]], "relaxed_in": "r²SCAN", "starting_structure": "a calculated one from the Open Quantum Materials Database"}, "values": {"plasma_frequency_eV": 3.94, "rms_fermi_velocity_1e5_m_per_s": 5.63, "resistivity_times_mean_free_path_1e-16_ohm_m2": 18.5, "lowest_plasma_frequency_eV": 2.77, "highest_plasma_frequency_eV": 4.41, "resistivity_times_mean_free_path_along_best_axis_1e-16_ohm_m2": 15.4, "resistivity_times_mean_free_path_along_worst_axis_1e-16_ohm_m2": 31.7}, "ground_state": {"method": "r²SCAN", "program": "dft", "energy_above_hull_meV_per_atom": 19, "magnetic_order": "none"}, "notes_on_the_results": {"notes": ["The plasma frequency is 4.41 eV in the ab plane and 2.77 along c, with a root mean square of 3.94. On their own k-mesh, these sums have 0.30 states per eV and atom at the Fermi level.", "The resistivity times λ is 15.4 × 10⁻¹⁶ Ω m² in the ab plane and 31.7 along c, with a harmonic mean of 18.5."]}, "run_times": {"this_property": ["r²SCAN single point with band energies, 2 runs (8 atoms, 432 k-points): 23 s (bands at 81 k-points) and 28 s (bands at 132 k-points) on 4 vCPUs (AMD EPYC).", "r²SCAN single point with band energies, 5 runs (8 atoms, 432 k-points): from 16 s (bands at 340 k-points) to 22 s (bands at 320 k-points) on 16 vCPUs (AMD EPYC), summing to 98 s.", "BoltzTraP2, band interpolation and Boltzmann transport, 4 runs (8 atoms, 5 bands): from 5 s (81 irreducible k-points) to 12 s (770 irreducible k-points) on 4 vCPUs (AMD EPYC), summing to 29 s.", "Together these used 31 vCPU-minutes."]}}